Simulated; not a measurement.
{"material": "amorphous SiO₂/largely crystalline HfO₂ with an oxide layer of 75% Cs and 25% Ga", "family": "dipole layers between amorphous silica and largely crystalline hafnia", "design": {"dopant": "Ga", "codopant": "Cs", "share": 75}, "added_cations_1e14_per_cm2": {"Cs": 5.44, "Ga": 1.81}, "method": "Learned potentials made this structure. NEP89 quenched the two films, and PET-MAD relaxed them, and then, with every mass set to 25 u, melted the middle of the stack at 5000 K, held it at 3200 K for 4.5 ps, cooled it to 1400 K in 9 ps and then to 100 K, and relaxed it. r²SCAN at 500 eV (PAW, Γ point, dipole correction) then relaxed it for up to 12 steps, towards 0.12 eV/Å. Atoms tagged 0 stayed where the potentials put them, and those tagged 2 moved as one body. The undoped stacks' and crystalline oxides' values were calculated beforehand in the DFT code, with the same PAW files. A threshold shift is the vacuum step of a blank, which is the same stack with a layer of HfO₂, less this stack's.", "check_against_measurements": "This method missed its check: for six elements, differences between mean shifts were 0.32 V off, where 0.25 was allowed and predicting no change gives 0.44. That supports a large change's direction, and not its size. The other quantities are unchecked. No measured shift was compared for Cs. No measured shift was compared for Ga.", "limits": "There is no silicon channel, gate metal or fixed charge, and the layer was put at the interface by hand. The potentials have no explicit long-range electrostatics. PET-MAD's energies favour large dipoles more than r²SCAN's do, so it probably exaggerates differences between layers. The slab's free faces can set its gap. The melt's height is fixed by an assumed volume for each oxide, which the added thickness mostly repeats.", "note": "This is one small glass. Its step scatters from glass to glass by 0.6 to 1.2 V, depending on the layer, so only the mean of many is a prediction. A state's shares are as the DFT code divides it among the atoms, and another division would give other shares.", "zero_of_the_shifts": "The blank only adds HfO₂ to HfO₂, which should shift nothing, yet its vacuum step lies 0.26 ± 0.05 V from that of the stack with no layer, for an unknown cause. So the zero of these shifts is unsure by about that much, and those from the blank were mostly more negative than the measured ones.", "threshold_shift_of_all_cells_V": {"mean": -1.679, "standard_error": 0.126, "cells": 123, "mean_from_the_stack_with_no_layer": -1.419}, "r2SCAN": {"vacuum_step_hafnia_less_silica_eV": 0.858, "slab_gap_eV": 3.008, "highest_filled_state_shares": {"O": 0.93, "Si": 0.0, "Hf": 0.04, "Ga": 0.0, "Cs": 0.02}, "lowest_empty_state_shares": {"O": 0.6, "Si": 0.32, "Hf": 0.0, "Ga": 0.0, "Cs": 0.08}, "threshold_shift_V": -2.124, "largest_force_left_eV_per_angstrom": 0.223, "dopants": {"Cs": {"effective_coordination_number": 4.51, "oxygen_bond_angstrom": 3.0, "share_of_its_oxygens_on_Si": 0.52, "share_of_its_oxygens_on_Hf": 0.59}, "Ga": {"effective_coordination_number": 4.18, "oxygen_bond_angstrom": 1.882, "share_of_its_oxygens_on_Si": 0.0, "share_of_its_oxygens_on_Hf": 1.0}}, "Si_O_Si_bridges": 46, "oxygens_on_one_Si": 4, "O_O_bonds": 0}, "structure_from_the_learned_potentials": {"cell_angstrom": [10.5, 10.5, 30.0], "elements": "O O Si O O O O O O Si Si O Si Si Si O O O Si O O O Si O O O Si Si O O Si O O O Si O Si O O Si O O O O O Si O Si O Si Si O O Si Si Si O O O O O Si O O O O Si Si O O O O Hf O O Hf Hf O O Hf O O O Hf O O O O O O O O O Hf O O O Hf Hf O O Hf O Hf O O Hf O Hf O Hf O O O Hf O Hf Hf O O O O O Hf Hf O Hf Hf Hf Hf O O O O O O Hf O O O O Hf O O O Ga Ga Cs O Cs O Cs O O Cs Cs O Cs", "tags": "01111011100000101111101111100001011011100010001001100011011011101101010121122121111122211211222211222111122221212111122222112112111111221122222211111111111111", "positions_angstrom": [[4.499, 5.243, 8.07], [1.972, 2.48, 9.687], [5.488, 4.223, 12.065], [8.118, 7.084, 13.47], [4.466, 6.845, 12.82], [5.368, 9.921, 7.9], [6.534, 5.191, 12.826], [9.749, 10.439, 9.764], [0.18, 5.434, 10.533], [0.792, 3.009, 8.72], [7.914, 2.068, 6.446], [8.447, 5.785, 8.579], [2.76, 0.124, 5.706], [0.438, 2.083, 5.936], [9.433, 6.293, 9.8], [2.792, 8.955, 5.292], [2.019, 5.97, 12.578], [10.077, 7.777, 9.523], [1.649, 5.116, 11.228], [8.343, 6.398, 10.985], [2.758, 5.309, 10.091], [0.823, 3.657, 5.551], [4.85, 7.827, 11.602], [5.988, 1.021, 9.926], [9.131, 8.772, 11.743], [8.162, 1.667, 11.113], [1.701, 2.11, 11.242], [3.788, 9.513, 8.093], [1.086, 4.467, 8.002], [6.609, 2.054, 5.441], [2.963, 7.455, 6.123], [4.567, 7.169, 10.129], [4.731, 3.863, 5.816], [6.0, 2.722, 12.017], [4.291, 5.626, 9.632], [4.02, 1.155, 5.287], [3.461, 5.738, 13.438], [1.219, 9.239, 11.134], [6.444, 8.127, 11.67], [8.201, 5.135, 7.122], [9.337, 1.757, 5.693], [6.716, 5.608, 6.553], [0.227, 1.491, 11.562], [8.079, 3.522, 7.15], [2.84, 0.066, 7.325], [6.01, 0.874, 8.316], [5.266, 4.707, 10.537], [5.057, 2.26, 5.974], [9.622, 5.495, 6.352], [9.553, 1.424, 10.408], [6.576, 1.278, 11.454], [3.342, 8.028, 7.6], [1.396, 0.926, 5.246], [5.08, 5.308, 6.541], [2.747, 9.884, 11.07], [7.101, 5.942, 14.192], [7.493, 1.018, 7.637], [2.715, 0.921, 11.671], [3.316, 5.838, 14.998], [1.676, 6.366, 6.14], [4.098, 4.3, 12.942], [7.954, 7.629, 11.954], [9.877, 2.758, 9.509], [4.261, 6.503, 5.742], [3.316, 9.785, 9.603], [7.869, 4.761, 14.977], [0.707, 5.04, 6.489], [10.2, 9.07, 10.52], [0.707, 1.94, 7.518], [1.642, 3.598, 11.894], [5.08, 1.998, 7.586], [6.444, 0.225, 12.581], [8.988, 4.785, 23.216], [0.279, 10.473, 19.403], [8.505, 3.88, 17.455], [3.736, 2.198, 24.321], [7.236, 2.199, 24.323], [3.612, 5.392, 19.115], [5.485, 6.147, 24.696], [1.884, 9.142, 19.304], [2.255, 10.058, 21.123], [5.487, 0.275, 20.935], [0.12, 8.012, 18.781], [7.349, 1.084, 20.545], [0.232, 8.921, 22.94], [8.989, 3.343, 24.745], [3.736, 8.921, 22.937], [7.258, 5.395, 19.105], [1.933, 2.183, 20.813], [3.74, 6.199, 22.737], [5.413, 5.088, 21.063], [0.249, 2.861, 19.085], [7.23, 8.92, 22.938], [8.981, 10.033, 23.223], [7.234, 6.201, 22.737], [8.982, 0.899, 24.695], [0.012, 5.368, 18.982], [9.022, 9.209, 19.495], [5.484, 10.037, 23.226], [7.24, 3.67, 22.929], [1.985, 3.34, 24.739], [8.922, 3.812, 19.451], [5.417, 4.776, 17.29], [2.972, 5.914, 17.074], [9.088, 7.641, 20.965], [0.236, 6.201, 22.736], [5.489, 4.787, 23.214], [5.485, 0.902, 24.702], [0.233, 7.444, 24.326], [8.768, 10.197, 21.186], [3.734, 7.445, 24.326], [1.887, 5.016, 21.06], [8.98, 8.589, 24.75], [5.342, 7.653, 20.597], [7.384, 5.418, 16.917], [9.059, 2.249, 20.807], [7.199, 6.769, 20.594], [0.234, 2.198, 24.319], [1.984, 6.145, 24.692], [3.738, 3.669, 22.927], [1.984, 0.898, 24.693], [0.232, 0.95, 22.736], [7.83, 0.205, 18.827], [5.441, 4.178, 19.241], [7.231, 7.445, 24.327], [3.986, 2.766, 19.454], [0.186, 6.482, 20.677], [1.984, 10.032, 23.221], [3.6, 0.981, 20.536], [3.737, 6.581, 20.722], [8.714, 6.9, 16.803], [6.899, 2.842, 19.595], [1.153, 6.37, 16.419], [2.919, 7.73, 18.052], [3.742, 0.95, 22.738], [1.984, 8.588, 24.748], [2.06, 3.742, 19.441], [2.336, 4.045, 17.414], [7.232, 0.951, 22.739], [0.236, 3.67, 22.925], [5.481, 8.592, 24.754], [1.988, 4.784, 23.214], [8.985, 6.147, 24.694], [5.487, 3.345, 24.74], [6.27, 6.678, 15.323], [10.304, 6.597, 17.572], [0.229, 1.439, 20.616], [9.242, 3.819, 12.828], [3.816, 9.05, 11.945], [0.124, 2.524, 16.33], [9.03, 5.066, 21.09], [7.361, 9.521, 14.935], [1.961, 7.573, 20.668], [7.498, 8.016, 19.086], [4.464, 2.566, 15.764], [5.425, 9.167, 17.891], [3.208, 0.063, 18.792], [0.994, 8.247, 14.375]]}, "structure_after_r2SCAN": {"cell_angstrom": [10.5, 10.5, 30.0], "elements": "O O Si O O O O O O Si Si O Si Si Si O O O Si O O O Si O O O Si Si O O Si O O O Si O Si O O Si O O O O O Si O Si O Si Si O O Si Si Si O O O O O Si O O O O Si Si O O O O Hf O O Hf Hf O O Hf O O O Hf O O O O O O O O O Hf O O O Hf Hf O O Hf O Hf O O Hf O Hf O Hf O O O Hf O Hf Hf O O O O O Hf Hf O Hf Hf Hf Hf O O O O O O Hf O O O O Hf O O O Ga Ga Cs O Cs O Cs O O Cs Cs O Cs", "tags": "01111011100000101111101111100001011011100010001001100011011011101101010121122121111122211211222211222111122221212111122222112112111111221122222211111111111111", "positions_angstrom": [[4.499, 5.243, 8.07], [1.968, 2.446, 9.658], [5.276, 4.145, 12.116], [7.954, 6.995, 13.496], [4.347, 6.852, 12.786], [5.368, 9.921, 7.9], [6.474, 5.067, 12.681], [9.551, 10.561, 9.974], [0.086, 5.509, 10.532], [0.792, 3.009, 8.72], [7.914, 2.068, 6.446], [8.447, 5.785, 8.579], [2.76, 0.124, 5.706], [0.438, 2.083, 5.936], [9.345, 6.371, 9.827], [2.792, 8.955, 5.292], [1.912, 6.062, 12.518], [9.943, 7.886, 9.556], [1.582, 5.225, 11.167], [8.214, 6.478, 10.957], [2.624, 5.486, 9.973], [0.823, 3.657, 5.551], [4.784, 7.836, 11.606], [6.055, 1.011, 9.915], [9.094, 8.742, 11.868], [8.082, 2.055, 11.173], [1.683, 2.173, 11.231], [3.788, 9.513, 8.093], [1.086, 4.467, 8.002], [6.609, 2.054, 5.441], [2.963, 7.455, 6.123], [4.592, 7.168, 10.114], [4.731, 3.863, 5.816], [5.627, 2.589, 12.028], [4.21, 5.643, 9.63], [4.02, 1.155, 5.287], [3.299, 5.834, 13.487], [1.137, 9.318, 11.104], [6.36, 8.173, 11.734], [8.201, 5.135, 7.122], [9.337, 1.757, 5.693], [6.716, 5.608, 6.553], [0.186, 1.65, 11.639], [8.079, 3.522, 7.15], [2.84, 0.066, 7.325], [6.01, 0.874, 8.316], [4.987, 4.604, 10.58], [5.057, 2.26, 5.974], [9.622, 5.495, 6.352], [9.464, 1.602, 10.537], [6.577, 1.353, 11.473], [3.342, 8.028, 7.6], [1.396, 0.926, 5.246], [5.08, 5.308, 6.541], [2.682, 9.912, 11.052], [6.869, 5.83, 14.092], [7.493, 1.018, 7.637], [2.653, 0.946, 11.658], [2.859, 6.083, 14.983], [1.676, 6.366, 6.14], [3.974, 4.374, 13.111], [7.86, 7.642, 12.017], [9.883, 2.81, 9.505], [4.261, 6.503, 5.742], [3.277, 9.793, 9.586], [7.554, 4.712, 15.005], [0.707, 5.04, 6.489], [10.073, 9.147, 10.603], [0.707, 1.94, 7.518], [1.692, 3.693, 11.788], [5.08, 1.998, 7.586], [6.709, 0.222, 12.528], [8.236, 5.034, 23.193], [-0.448, 10.793, 19.452], [7.736, 3.919, 17.503], [2.984, 2.448, 24.298], [6.484, 2.449, 24.3], [2.874, 5.655, 19.066], [4.733, 6.397, 24.673], [1.126, 9.414, 19.16], [1.548, 10.252, 21.052], [4.742, 0.516, 20.889], [-0.636, 8.64, 18.204], [6.606, 1.32, 20.54], [-0.52, 9.171, 22.917], [8.237, 3.592, 24.722], [2.984, 9.17, 22.914], [6.531, 5.648, 19.044], [1.217, 2.427, 20.81], [2.988, 6.449, 22.715], [4.639, 5.348, 21.037], [-0.49, 3.197, 19.141], [6.478, 9.169, 22.915], [8.229, 10.283, 23.2], [6.482, 6.45, 22.715], [8.23, 1.149, 24.673], [-0.759, 5.764, 18.909], [8.311, 9.507, 19.391], [4.732, 10.287, 23.203], [6.488, 3.92, 22.907], [1.233, 3.59, 24.716], [8.156, 4.056, 19.47], [4.716, 4.929, 17.251], [2.247, 6.105, 17.019], [8.476, 7.912, 20.777], [-0.516, 6.451, 22.713], [4.737, 5.037, 23.192], [4.733, 1.152, 24.679], [-0.519, 7.694, 24.303], [7.998, 10.423, 21.141], [2.982, 7.695, 24.303], [1.168, 5.259, 21.038], [8.228, 8.838, 24.727], [4.61, 7.882, 20.524], [6.708, 5.464, 16.835], [8.312, 2.503, 20.828], [6.513, 7.039, 20.527], [-0.518, 2.447, 24.297], [1.232, 6.395, 24.669], [2.986, 3.919, 22.905], [1.232, 1.148, 24.67], [-0.52, 1.2, 22.714], [7.137, 0.524, 18.751], [4.715, 4.435, 19.234], [6.479, 7.694, 24.304], [3.272, 3.0, 19.427], [-0.519, 6.644, 20.692], [1.232, 10.282, 23.198], [2.851, 1.199, 20.512], [3.003, 6.831, 20.703], [7.952, 7.005, 16.747], [6.148, 3.111, 19.674], [0.441, 6.512, 16.288], [2.17, 7.986, 17.868], [2.99, 1.2, 22.716], [1.232, 8.838, 24.726], [1.358, 3.972, 19.42], [1.603, 4.236, 17.393], [6.48, 1.2, 22.716], [-0.516, 3.92, 22.903], [4.729, 8.841, 24.732], [1.236, 5.034, 23.192], [8.233, 6.397, 24.671], [4.735, 3.594, 24.718], [5.802, 6.51, 15.049], [9.606, 6.928, 17.449], [-0.506, 1.706, 20.708], [9.67, 4.012, 13.491], [3.755, 9.078, 11.914], [-1.053, 1.841, 16.843], [8.263, 5.348, 21.072], [6.953, 9.365, 15.055], [1.175, 7.788, 20.438], [6.767, 8.302, 19.042], [3.515, 2.432, 16.297], [4.692, 9.408, 17.847], [2.439, 0.353, 18.694], [0.808, 8.436, 14.394]]}, "run_times": ["melt and quench of 2 cells with the learned potential PET-MAD, 64 runs (158 atoms): 3,193 to 6,081 s each on 4 vCPUs (AMD EPYC).", "r²SCAN relaxation, 125 runs (158 atoms): 126 to 1,366 s each on 16 vCPUs (AMD EPYC, Intel Xeon).", "HSE06 single point, 4 runs (158 atoms): 643 to 978 s each on 16 vCPUs (AMD EPYC, Intel Xeon)."]}